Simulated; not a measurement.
{"property": "core-level binding energies and their shifts (XPS)", "surface": "Si(100)-(2×1), with one H on each dimer atom", "species": "SiH2 (silylene), adsorbed whole. Its Si is bonded to 1 H of the surface.", "structure_from": "r²SCAN+rVV10 in our DFT code relaxed it, after a search with a learned potential. It's the lowest structure found in which the adsorbate stays whole, but the search also met a lower product of a reaction. In that functional it lies at -1.22 eV from the clean slab and the free adsorbate.", "series": ["Core levels after adsorption of SiHx on Si(100)-(2×1), with one H on each dimer atom, changing the number of H", "Core levels after adsorption of SiH2 on the metals, nitrides and oxides that meet in selective deposition, changing the surface", "Core levels after adsorption of SiH2 on Si(100), changing how the surface is ended"], "slab": "The slab was cut from the bulk crystal, with 7 atomic layers and an H-capped back. The lowest 2 layers and their H are held. Here its cell has 57 Si and 26 H in all, on 1.18 nm², which makes 0.85 of the added species per nm². This is the flat monohydride, whereas a wafer that was last cleaned in HF is rougher and richer in H.", "definition": "A binding energy is the energy that takes one electron out of that atom's core shell, with the other electrons relaxed and the nuclei held, as in the main line of an X-ray photoelectron spectrum (XPS). It counts from the clean face's vacuum level, with the substrate's own lines held where they are on the clean face, as spectra are aligned in practice. A measured spectrum counts from the sample's Fermi level, and so lies several eV lower, so it's the distances between the lines here, the substrate's included, that compare with one. A shift is this line less the other, so that a positive one is a higher binding energy. Its initial-state part is the change in the depth of the shell's Kohn–Sham level without a hole, and its final-state part is the rest, which is negative where the hole is better screened. Satellites, multiplets and vibrations are left out.", "method": "Plane-wave PAW DFT in VASP 6.6.1, in r²SCAN, HSE06 and PBEsol, all on that one structure, with a cutoff of 450 eV, real-space projectors, Gaussian smearing of 0.05 eV, a shifted 2×2 mesh, and the Coulomb kernel cut off across the vacuum. The PAW files are Si_GW and H. Each energy is the difference of two self-consistent total energies, with and without the hole (ΔSCF). The hole is spherical and has no spin, and the rest of the core is frozen. The runs have no spin. The electron leaves the slab. Our own classical correction turns the thin slab, with a hole in every cell, into a thick solid with one hole. It treats the hole as a charge in a layered dielectric (after Komsa and Pasquarello, Phys. Rev. Lett. 110, 095505, 2013), whose permittivity is the slab's own answer to a field in r²SCAN. With a hole the bands' fillings are held, with few or no empty bands, so VASP's warnings of too few bands and of their order are expected. The energy is minimised until a step gains under 3 meV, or for at most 16 steps (twice, if those still gain over 30), in PBEsol from the ground state's orbitals, and then in each other functional from the last one's. That aims at the state which grows out of the ground state, though where the hole pulls an empty level down, electrons can drift into it. HSE06 took one point of that mesh, plus r²SCAN's change from there to the whole mesh. Charges are Bader's, from critic2, and count the hole's own. They're only a rough guide to a shift, since a hole makes its atom's basin swell, and the border between two atoms of one element moves easily. So a species' gain of Bader electrons overstates what the hole draws from the slab, most of all where its atom is bonded to the surface. A bond here is a distance within about 0.4 Å of the sum of two covalent radii.", "scale": "The calculation gives only differences, so each functional is made to match one measured line of each element, which no shift depends on: Si 2p3/2 at 107.1 eV in SiH4 gas (our estimate from the 107.3 eV that Ozaki et al., 2016 give for Si 2p, which we take for the doublet's centre).", "known_errors": "Our lab check was on bare and ended faces of Si, Ge, diamond and SiC, small organic molecules on Si and Ge, and bare III–V faces. r²SCAN missed 31 measured shifts between two lines of one element in one sample by 0.12 eV on average, or 25% of their mean size (HSE06 by 0.12 eV and PBEsol by 0.14 eV), and by 0.6 at most, and had the right sign in 24 of the 25 of 0.2 eV or more. It missed 6 distances between lines of unlike elements by 0.17 eV on average, or 0.06% (HSE06 by 0.16 eV and PBEsol by 0.24 eV), and by 0.3 at most. In a change of those from one species or surface to another it missed by 0.23 eV, or 25% of the changes' mean size. That met our own marks. It had no case like this one, with such a species on this sort of substrate, so these values' errors may be larger. On the molecules by which we chose the PAW files, r²SCAN's shifts differed on average from those of all-electron PySCF, whose whole core relaxes, by 0.18 eV for Si (7%; 6 molecules; 0.11 eV in the final-state part alone). In tests on a few insulators and semiconductors, a line moved by 0.03 eV on average and 0.16 at most with the holes twice as far apart, at the same coverage (21 holes, in PBEsol); by 0.03 eV on average and 0.10 at most with a thicker slab (9 holes, in PBEsol); by 0.01 eV on average and 0.08 at most with a finer k-mesh (15 holes, in PBEsol); by 0.03 eV on average and 0.13 at most with a cutoff of 600 eV and exact projectors (9 holes, in r²SCAN). No shift of a surface species from a free molecule was checked against measurements, and such a one also has the error of the face's vacuum level. The lines are for this coverage, and include the field of the species in the other cells. In three PBEsol tests outside metals, a quarter of the coverage moved a line by 0.14 to 0.37 eV, or 14 to 27% of the species' change to the vacuum level. A line also depends on its structure: bonds 0.02 Å shorter moved one molecule's Hf 4f by 0.22 eV.", "substrate": {"about": "Its own lines are of a hole on one atom near the clean slab's middle, which is only 4 Å under its outermost atoms, moved by their initial-state shifts to the mean of that element's atoms there.", "binding_energy_eV": {"Si 2p3/2": {"r²SCAN": 103.85, "HSE06": 103.91, "PBEsol": 103.99}}, "standard_deviation_of_those_atoms'_levels_in_r²SCAN_eV": {"Si": 0.17}, "electronic_permittivity_in_the_slab's_middle_in_r²SCAN": 11.3, "change_of_the_vacuum_level_from_the_clean_face's_in_r²SCAN_eV": 0.24}, "lines": [{"line": "Si 2p3/2", "atom": "Si1", "which_is": "Si in SiH2, bonded to 3 H", "atoms_like_it_with_itself": 1, "bond_lengths_ang": {"H": [1.52, 1.52, 1.63]}, "height_over_the_clean_face's_outermost_heavy_atom_ang": 2.1, "binding_energy_eV": {"r²SCAN": 104.21, "HSE06": 104.25, "PBEsol": 104.27}, "shifts": [{"from": "the substrate's own line", "eV": {"r²SCAN": 0.36, "HSE06": 0.34, "PBEsol": 0.28}, "initial-state_part_in_r²SCAN_eV": -0.47, "final-state_part_in_r²SCAN_eV": 0.83}, {"from": "free SiH2's Si bonded to 2 H", "eV": {"r²SCAN": -4.08, "HSE06": -4.06, "PBEsol": -4.15}, "initial-state_part_in_r²SCAN_eV": -0.87, "final-state_part_in_r²SCAN_eV": -3.21}], "in_r²SCAN": {"bader_charge_without_and_with_the_hole_e": [1.44, 1.01], "species'_gain_of_bader_electrons_with_the_hole": 0.41, "correction_for_the_hole's_images_already_included_eV": 2.54}}], "agreement_of_the_functionals": {"shifts_whose_sign_they_agree_on": 2, "shifts_whose_sign_they_disagree_on": 0, "their_mean_span": "0.08 eV, or 4% of the shifts' mean size"}, "clean_face's_top_atoms'_binding_energies_in_r²SCAN_eV": ["Si bonded to H and 3 Si, 0.0 Å deep: 104.12", "Si bonded to 4 Si, 1.2 Å deep: 103.87"], "structure": {"about": "In Å, with z along the outward normal. The atoms with lines are numbered, and the rest of the species and the slab's nearest atoms follow.", "cell_ang": [[10.872, 0.0, 0.0], [0.0, 10.872, 0.0], [0.0, 0.0, 22.0]], "atoms": ["Si1 0.00 0.00 0.00", "H -1.10 1.10 -0.46", "H 1.10 0.50 -0.91", "H -0.50 -1.10 -0.92", "Si -1.25 1.25 -2.15", "H 2.11 -2.10 -0.65", "Si -2.22 -0.52 -3.32", "Si 0.53 2.23 -3.32", "Si -2.96 2.96 -2.06", "H -3.31 3.31 -0.66", "H -3.59 -1.81 -0.67", "H 1.81 3.59 -0.67", "Si 2.46 -2.46 -2.05", "Si 0.67 -3.38 -3.27", "Si 3.38 -0.67 -3.27"]}, "run_times": ["the ground state of a slab in VASP, in PBEsol and then r²SCAN, with its answer to a field (83 atoms): 378 s on 16 vCPUs (Intel Xeon).", "the ground state of a slab in VASP, in PBEsol and then r²SCAN and then HSE06 (83 atoms): 404 s on 16 vCPUs (AMD EPYC).", "a core hole of a slab in VASP, in PBEsol and then r²SCAN (83 atoms): 221 s on 16 vCPUs (AMD EPYC).", "a core hole of a slab in VASP, in PBEsol and then r²SCAN and then HSE06 (83 atoms): 298 s on 16 vCPUs (AMD EPYC)."]}